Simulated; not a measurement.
{"molecule": "MgH(NHMe)", "what": "The cross section and rate for the ionisation of hydrido(methylamido)magnesium by electrons, with its polarisability, in the gas", "formula": "CH5MgN", "ligands": {"NHMe": "methylamido"}, "about": "Each species is calculated as one molecule in vacuum, in its lowest form found. Molecules are chosen to fill series, and some have never been made.", "series": ["The ions of MH(NHMe), in the gas", "The ions of Mg(NHMe)X, in the gas", "The ions of MgHX, in the gas", "The ions of MgH₂₋ₙ(NHMe)ₙ, in the gas"], "method": {"structure": "The lowest form found of the neutral, a singlet, from starts that the learned potential OrbMol-v2 proposed. It was relaxed in ωB97X-D3(BJ), in PySCF.", "cross_section": "The binary-encounter-Bethe (BEB) model of Kim and Rudd (Phys. Rev. A 50, 3954), a formula with no fitted constant, on the binding and kinetic energies of Hartree–Fock orbitals from PySCF 2.15.1. Those are in def2-TZVP. The level with the largest share (100%) of the orbital that ωB97X-D3(BJ)'s ion lacks is moved to ωB97M-V's vertical ionisation energy, as is any that lies above that, and the others keep Hartree–Fock's energies, which are often too deep. The rates depend strongly on those levels, so they're rougher than the peak. It's the total over all the ions that a collision gives, but leaves out excitation followed by autoionisation. Orbitals of like energies are listed together. Atoms beyond Ne have that basis uncontracted, and SBKJC core potentials, after Huo and Kim (Chem. Phys. Lett. 319, 576). Ionisation from those cores is left out.", "on_G₀W₀'s_levels": "The same sum, on ωB97X-D3(BJ)'s orbitals in that basis, with their binding energies from PySCF's G₀W₀ (density-fitted, by analytic continuation), and with no level moved. Each estimates a band of the photoelectron spectrum, without spin–orbit coupling, though beyond about 20 eV a real band often breaks up into satellites. Levels that DFT puts deeper than 40 eV only keep DFT's energies, and are marked so. A level's make-up is Löwdin's, in the free atoms' orbitals.", "dipole_and_polarisability": "ωB97M-V without its VV10 term, in PySCF, with all electrons in x2c-TZVPPall and diffuse functions. The polarisability is the electronic part alone, from the dipole in small static fields."}, "checks_against_measurements": ["On 13 measured peak cross sections of main-group molecules (etchants, CO2 and halides of Si, Ga, Ge and Sn), BEB on Hartree–Fock's levels is off by a mean of 1.54 Å² (20.6%), and it misses the limits that were set beforehand (20% in values, 50% in their differences, and 85% of those with the right sign). Its mean signed error is -9.8%, and its largest is 3.71 Å². Its differences between related molecules are 38% off, and 10 of the 11 that are clearly not zero have the right sign. On those 13, BEB on G₀W₀'s levels is off by 22.7%, and misses the limits too. On 7 more (alcohols, oxides of nitrogen and C2H2), which are too few to judge, the two are off by 12.5% and 20.6%, or 16.1% and 19.5% with a rough value for SiMe4.", "The rates, and the cross sections away from the peak, aren't checked.", "On 240 measured photoelectron bands up to 20 eV, of 50 small closed-shell molecules with no metal (matched in order), G₀W₀ is off by a mean of 0.24 eV (1.6%) and at most 1.0 eV, which passes the limit of 3% that was set beforehand. On 58 measured first bands of closed shells, many with heavy atoms, G₀W₀ is off by a mean of 0.15 eV (1.3%) and at most 0.5 eV, which passes the limit of 3% that was set beforehand. Radicals' aren't checked.", "On 16 measured polarisabilities (of hydrides, halides, three metallocenes and OsO4), ωB97M-V is off by a mean of 0.31 Å³ (3.6%), which passes the limit of 6% that was set beforehand, as do its trends. It had no case like this one, so this counts as unchecked."], "vertical_ionisation_energy_eV": {"ωB97M-V": 8.04, "PBE0-D3(BJ)": 7.9, "r²SCAN-D4": 7.86, "B2GP-PLYP-D3(BJ)": 8.02, "CCSD(T)": 8.1}, "Hartree–Fock_orbitals_[binding_eV,kinetic_eV,electrons]": [[8.9, 38.0, 2, "moved to the ionisation energy"], [10.6, 13.1, 2], [12.3, 32.7, 2], [14.4, 35.4, 2], [15.2, 26.4, 2], [16.5, 30.0, 2], [23.3, 38.1, 2], [30.1, 46.4, 2], [305.5, 436.0, 2], [421.5, 601.9, 2]], "BEB_cross_section_Å²": {"10 eV": 0.398, "12 eV": 1.02, "15 eV": 2.24, "20 eV": 4.35, "30 eV": 6.98, "50 eV": 8.81, "70 eV": 8.99, "100 eV": 8.5, "200 eV": 6.49, "500 eV": 3.7, "1000 eV": 2.21}, "its_peak": {"eV": 64, "Å²": 9.01}, "BEB_rate_coefficient_for_Maxwellian_electrons_m³_per_s": {"kT = 2 eV": {"value": 5.4e-16, "with_the_methods'_highest_and_lowest_ionisation_energies": [5.2e-16, 5.9e-16]}, "kT = 3 eV": {"value": 3.3e-15, "with_the_methods'_highest_and_lowest_ionisation_energies": [3.2e-15, 3.5e-15]}, "kT = 5 eV": {"value": 1.7e-14, "with_the_methods'_highest_and_lowest_ionisation_energies": [1.7e-14, 1.8e-14]}, "kT = 10 eV": {"value": 7.5e-14, "with_the_methods'_highest_and_lowest_ionisation_energies": [7.4e-14, 7.6e-14]}}, "on_G₀W₀'s_levels": {"G₀W₀_levels_[binding_eV,kinetic_eV,electrons,make-up]": [[8.2, 38.6, 2, "84% N 2p"], [10.3, 16.9, 2, "69% H 1s"], [11.6, 30.1, 2, "38% N 2p, 30% H 1s"], [13.7, 35.7, 2, "39% N 2p, 35% C 2p"], [14.3, 26.8, 2, "55% C 2p, 31% H 1s"], [15.4, 30.8, 2, "36% C 2p, 36% N 2p"], [21.0, 39.4, 2, "36% H 1s, 28% C 2s"], [25.9, 47.0, 2, "47% N 2s, 21% C 2s"], [279.6, 435.6, 2, "99% C 1s", "DFT's"], [390.4, 601.5, 2, "100% N 1s", "DFT's"]], "BEB_cross_section_Å²": {"10 eV": 0.335, "12 eV": 1.02, "15 eV": 2.35, "20 eV": 4.62, "30 eV": 7.42, "50 eV": 9.33, "70 eV": 9.51, "100 eV": 8.97, "200 eV": 6.84, "500 eV": 3.89, "1000 eV": 2.33}, "its_peak": {"eV": 64, "Å²": 9.54}, "BEB_rate_coefficient_for_Maxwellian_electrons_m³_per_s": {"kT = 2 eV": 5.2e-16, "kT = 3 eV": 3.4e-15, "kT = 5 eV": 1.8e-14, "kT = 10 eV": 7.9e-14}, "agreement": "Its first level, at 8.23 eV, is 2% above ωB97M-V's vertical ionisation energy. Its peak is 6% above that on Hartree–Fock's levels, and its rate at kT = 3 eV is 2% above theirs."}, "in_ωB97M-V": {"dipole_moment_D": 0.64, "mean_polarisability_Å³": 7.78}, "atoms_in_ωB97X-D3(BJ)_Å": "Mg 0.000 0.000 0.000; H -1.147 -0.654 1.065; C 1.030 1.500 -2.410; N 1.273 0.735 -1.195; H 1.430 1.015 -3.312; H 1.452 2.515 -2.371; H -0.047 1.621 -2.577; H 2.268 0.633 -1.056", "run_times": ["ωB97X-D3(BJ) relaxations of a neutral species, with its vibrations, and its single points in four functionals and with spin–orbit coupling, and its ions at that structure, its Hartree–Fock orbitals and its dipole in small fields, in PySCF (8 atoms): 210 s on 4 vCPUs (AMD EPYC).", "ωB97X-D3(BJ) single points of a neutral and its cation, with the neutral's Hartree–Fock orbitals and G0W0 levels, in PySCF (8 atoms): 15 s on 4 vCPUs (Intel Xeon)."]}